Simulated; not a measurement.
{"formula": "AgPb2Br5", "space_group": "C2/c", "property": "Bader charges", "method": {"name": "r²SCAN+rVV10, with Bader's analysis of the density", "program": "our DFT code", "known_error": "In our tests on over 100 crystals, our DFT code's and VASP's mean charges of an element differed by 0.01 e in the median, and by about 0.3 e at most, in perchlorates, where our DFT code's match a calculation with all the electrons."}, "notes": ["A Bader charge is not an oxidation state: in a salt it's usually smaller, and in an alloy it also counts how the atoms share the space.", "Our own script averages the atoms' charges, and gives any maximum of the density on a bond between two like atoms of a non-metal or metalloid to those atoms.", "The values leave out spin–orbit coupling.", "The remaining notes are on the crystal's structure and ground state.", "r²SCAN+rVV10 puts Cu's and Ag's filled d levels too high, so such a compound's gap is typically 1 to 2 eV too narrow, and can close.", "With spin–orbit coupling a gap in r²SCAN+rVV10 is usually too narrow, so it needn't be nearer the real one than the gap without."], "values": {"mean_charges_e": {"Ag": 0.51, "Pb": 1.24, "Br": -0.6}, "mean_basin_volumes_Å3": {"Ag": 19.5, "Pb": 24.3, "Br": 32.6}}, "structure": {"cell": {"a": 16.569, "b": 7.035, "c": 7.978, "beta": 96.23}, "sites": [["Ag", "4c", 0.25, 0.25, 0], ["Pb", "8f", 0.1041, 0.231, 0.566], ["Br", "4e", 0, 0.0761, 0.25], ["Br", "8f", 0.0873, 0.3811, 0.9235], ["Br", "8f", 0.2212, 0.0876, 0.3176]], "relaxed_in": "r²SCAN+rVV10", "starting_structure": "a measured one from the Crystallography Open Database"}, "ground_state": {"method": "r²SCAN+rVV10", "program": "our DFT code", "energy_above_hull_meV_per_atom": 0, "magnetic_order": "none"}, "run_times": {"this_property": ["Our DFT code, r²SCAN+rVV10 single point with Bader charges (16 atoms, 100 k-points): 17 s on 16 vCPUs (AMD EPYC)."]}}